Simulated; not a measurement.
{"formula": "ZnCr2O6", "space_group": "C2/m", "property": "altermagnetism and spin splitting", "method": {"name": "r²SCAN+U (U = 1 eV on Cr)", "program": "dft", "known_error": "Its classing of a given order agreed with a second analysis for all 137 antiferromagnets in our tests, so it is as sure as the calculated order and structure."}, "notes": ["The remaining notes are on the crystal's structure and ground state.", "r²SCAN+U can choose the wrong magnetic order, or give one to a crystal that really has none."], "values": {"is_altermagnet": false, "largest_spin_moment_within_a_sphere_μB": 0.81}, "structure": {"cell": {"a": 9.72, "b": 3.531, "c": 6.616, "beta": 101.97}, "sites": [["Zn", "2a", 0, 0, 0], ["Cr", "4i", 0.2409, 0, 0.679], ["O", "4i", 0.093, 0, 0.7484], ["O", "4i", 0.227, 0, 0.3866], ["O", "4i", 0.3802, 0, 0.8833]], "relaxed_in": "r²SCAN+U (U = 1 eV on Cr)", "starting_structure": "a calculated one from the Alexandria database"}, "ground_state": {"method": "r²SCAN+U", "program": "dft", "energy_above_hull_meV_per_atom": 122, "magnetic_order": "antiferromagnetic"}, "notes_on_the_results": {"notes": ["In the calculated order, spins are parallel out to 3.53 Å, and opposed in all of the Cr–Cr pairs at 4.57 Å and in none at 4.79 Å. The real crystal's pattern can be another.", "It isn't an altermagnet, since a translation takes one spin's atoms to the other's, which makes the two spins' bands the same at every k-point. None of the orders that were searched is one.", "The remaining notes are on the crystal's structure and ground state.", "In our tests on oxides of tetravalent or pentavalent Cr, so narrow a gap in r²SCAN with a U was typically a quarter of HSE06's. So it may be several times too narrow, though the only one that we could set against measurement was too wide."]}}